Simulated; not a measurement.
{"formula": "Sr2Mn3(HPO4)2(PO4)2", "space_group": "P2_1/c", "property": "relaxed structure and formation energy", "method": {"name": "r²SCAN+U (U = 1.7 eV on Mn)", "program": "dft", "known_error": "On oxides and halides with a U in our tests, it missed measured formation enthalpies by 0.03 eV per atom and volumes by 1% on average. Its competing phases and elements may have used any of our builds. Put on one zero, their energies agreed within 0.13 meV per atom in nine of ten, but about one magnetic run in fifty ended in another state."}, "notes": ["The hull is built from a list of measured and predicted phases of these elements, in the same method. Most of those were relaxed by a learned potential and then loosely by DFT, which in a few left the potential's cell as it was.", "The energies of the metals with a U, and of O₂, F₂ and Cl₂, each have a shift that is fitted to measured formation enthalpies.", "A label such as Mn1 counts that element's sites, in the structure's order.", "Our list of phases has no other structure of this formula, so none was compared.", "In our tests on oxides of divalent Mn or Ni, the gap in r²SCAN with a U was mostly too narrow, by up to 1.8 eV.", "r²SCAN+U can choose the wrong magnetic order, or give one to a crystal that really has none."], "caution": "Some of these results are doubtful; see the notes after them.", "values": {"formation_energy_eV_per_atom": -2.57, "energy_above_hull_meV_per_atom": 0, "band_gap_eV": 4.2, "gap_is_direct": false, "least_direct_gap_eV": 4.22, "density_g_per_cm3": 3.68, "volume_Å3_per_atom": 12.05, "magnetic_order": "antiferromagnetic", "kind_of_order_is_decided_in_this_method": true, "net_moment_μB_per_formula_unit": 0.0, "dimensions_of_bonding": 3, "is_polar": false, "nearest_neighbours_Å": {"H–O": 1.03, "P–O": 1.52, "Mn–O": 2.12, "Sr–O": 2.55}, "neighbours": {"Sr": "9 O at 2.55 to 3.04 Å [1 more O at 3.56 Å]", "Mn1": "6 O (2 at 2.16, 2 at 2.17 and 2 at 2.19 Å) [MnO₆ octahedron, angles 82 to 98°]", "Mn2": "6 O at 2.12 to 2.46 Å", "H": "1 O at 1.03 Å, facing 1 O at 1.47 Å (O–H···O 169°)", "P1 and P2": "4 O at 1.52 to 1.58 Å", "O1 and O2": "1 P at 1.54 Å and 2 Mn at 2.12 to 2.19 Å", "O3": "1 P at 1.53 Å, 1 Mn at 2.16 Å (P–O–Mn 138°) and 1 Sr at 2.55 Å", "O4": "1 P at 1.53 Å, 2 Mn at 2.17 and 2.46 Å and 1 Sr at 2.80 Å", "O5": "1 P at 1.52 Å, 1 Mn at 2.13 Å (P–O–Mn 149°) and 2 Sr at 2.74 and 3.04 Å", "O6": "1 H at 1.47 Å (bonded to another atom), 1 P at 1.55 Å and 2 Sr at 2.58 and 2.76 Å", "O7": "1 P at 1.54 Å, 1 Mn at 2.39 Å and 2 Sr at 2.61 and 2.79 Å", "O8": "1 H at 1.03 Å, 1 P at 1.58 Å and 1 Sr at 2.58 Å"}, "shortest_distances_of_other_pairs_Å": {"Sr–P": 3.24, "Mn–Mn": 3.31, "Sr–Mn": 3.79}, "lowest_mixture_of_other_formulas": [{"formula": "SrMn2(PO4)2", "space_group": "P-1", "share_of_atoms": 0.413, "formation_energy_eV_per_atom": -2.712, "structure_is_from": "the Materials Project"}, {"formula": "SrMnP2O7", "space_group": "P2_1/c", "share_of_atoms": 0.233, "formation_energy_eV_per_atom": -2.8, "structure_is_from": "the Materials Project"}, {"formula": "Mn5(HPO4)2(PO4)2·4H2O", "space_group": "C2/c", "share_of_atoms": 0.206, "formation_energy_eV_per_atom": -1.94, "structure_is_from": "the Materials Project"}, {"formula": "SrHPO4", "space_group": "Pbca", "share_of_atoms": 0.148, "formation_energy_eV_per_atom": -2.693, "structure_is_from": "the Materials Project"}], "energy_above_that_mixture_meV_per_atom": 0}, "measured": ["Measured at an unlisted temperature: a = 7.854 Å, b = 8.779 Å, c = 9.617 Å and β = 101.43° (Khmiyas et al., Acta Crystallographica E, 2013; COD 2238449). The relaxed volume is 0.1% larger. In the measured cell, the relaxed fractional coordinates put every atom but H within 0.04 Å of its measured place, and every H within 0.23 Å. A measured place of H is often rough, above all where it was found with X-rays, which hardly see H and put it too near the atom that it is bonded to.", "Measured: volume 12.03 Å³/atom (296 K, diffraction)."], "structure": {"cell": {"a": 7.86, "b": 8.758, "c": 9.655, "beta": 101.67}, "sites": [["Sr", "4e", 0.4265, 0.0231, 0.2662], ["Mn", "2a", 0, 0, 0], ["Mn", "4e", 0.106, 0.6437, 0.0952], ["H", "4e", 0.3954, 0.1575, 0.9285], ["P", "4e", 0.144, 0.2029, 0.7305], ["P", "4e", 0.3503, 0.7155, 0.438], ["O", "4e", 0.0601, 0.1799, 0.8601], ["O", "4e", 0.063, 0.0945, 0.6091], ["O", "4e", 0.1205, 0.1293, 0.1849], ["O", "4e", 0.2427, 0.6246, 0.5244], ["O", "4e", 0.299, 0.6965, 0.2783], ["O", "4e", 0.3419, 0.1715, 0.7746], ["O", "4e", 0.3513, 0.6167, 0.9855], ["O", "4e", 0.4563, 0.1547, 0.0331]], "relaxed_in": "r²SCAN+U (U = 1.7 eV on Mn)", "before_relaxation": {"source": "a measured one from the Crystallography Open Database", "space_group": "P2_1/c", "cell": {"a": 7.854, "b": 8.779, "c": 9.617, "beta": 101.43}, "sites": [["Sr", "4e", 0.4262, 0.022, 0.2657], ["Mn", "2a", 0, 0, 0], ["Mn", "4e", 0.1035, 0.6436, 0.0964], ["H", "4e", 0.4169, 0.1607, 0.9482], ["P", "4e", 0.1446, 0.2026, 0.7297], ["P", "4e", 0.3492, 0.7145, 0.4377], ["O", "4e", 0.0606, 0.1778, 0.8594], ["O", "4e", 0.0662, 0.0947, 0.608], ["O", "4e", 0.1192, 0.1302, 0.1853], ["O", "4e", 0.2418, 0.6255, 0.5251], ["O", "4e", 0.2976, 0.6932, 0.2784], ["O", "4e", 0.3425, 0.1733, 0.7741], ["O", "4e", 0.3494, 0.6179, 0.9833], ["O", "4e", 0.4582, 0.1549, 0.0332]]}}, "notes_on_the_results": {"notes": ["DFT reaches this structure both by itself and after a learned potential has taken the relaxation's first steps. No distortion of lower symmetry was looked for, except any that an order of spins or orbitals brings, so the crystal may be unstable against one.", "Through its 9 O, Sr shares edges with 3 Sr, 3 Mn and 3 P, and corners with 1 Mn and 3 P. Through its 6 O, Mn1 shares edges with 2 Sr and 2 Mn, and corners with 6 P. Through its 6 O, Mn2 shares edges with 2 Sr, 2 Mn and 1 P, and corners with 1 Sr and 4 P. Through its 4 O, P1 shares an edge with 1 Sr, and corners with 1 Sr and 5 Mn. Through its 4 O, P2 shares edges with 2 Sr and 1 Mn, and corners with 2 Sr and 2 Mn.", "The formation energy is relative to fcc Sr (ferromagnetic in r²SCAN, unlike the real metal; the moments lower that metal by about 8 meV per Sr atom), Mn's fitted energy, H₂ molecules, black P (measured enthalpies usually start from red P or else from white P, which lies higher) and O₂'s fitted energy.", "The relaxed crystal is itself among the listed phases, one from the Materials Project, and the Materials Project or the COD lists a sample in its space group.", "In rougher runs, whose k-points may differ, another magnetic order lies only 2.7 meV per Mn above the one that is given, and has a gap in r²SCAN+U that is about 0.4 eV narrower.", "Occupations of the d shells' natural orbitals, out of 1 for each spin, with U = 1.7 eV on Mn: Mn1, majority 1.00 × 3, 0.99 × 2 and minority 0.08 × 2, 0.02 × 3; Mn2, majority 1.00 × 2, 0.99 × 3 and minority 0.08, 0.06, 0.04, 0.02 × 2.", "The band gap is indirect, from the zone-boundary point k = (0, 0.5, 0) to Γ. The least direct gap lies at Γ. Here k is in the reciprocal axes of the conventional cell."]}, "run_times": {"relaxation_and_ground_state": ["The learned potential PET-OMat, first guess at the structure, which DFT may not use (54 atoms): 18 s on 4 vCPUs (AMD EPYC).", "r²SCAN+U single point, 26 runs (spin-polarised): from 13 s (54 atoms, 18 k-points, light settings) to 88 s (54 atoms, 60 k-points) on 16 vCPUs (AMD EPYC), summing to 11 min.", "r²SCAN+U relaxation, 2 runs (54 atoms, spin-polarised): 40 s (12 k-points, 8 steps) and 43 s (18 k-points, 7 steps) on 16 vCPUs (AMD EPYC).", "r²SCAN+U single point with band energies, 2 runs (54 atoms, 60 k-points, spin-polarised): 93 s (bands at 36 k-points) and 2.3 min (bands at 95 k-points) on 16 vCPUs.", "Together these used 4.4 vCPU-hours."]}}